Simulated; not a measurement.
{"film": "amorphous In–Ga–Zn oxide (In:Ga:Zn = 10:1:1)", "defect": "one H in an oxygen vacancy", "method": "Plane-wave PAW DFT in VASP 6.6.1, with the potentials In_d, Ga_d_GW, Zn, O and H, at 450 eV, in a periodic amorphous cell of about 72 metal atoms, made self-consistent at the one k-point (¼, ¼, ¼). Each run begins with a rough one in PBEsol, which in a charged cell gives a BRMIX warning, as it starts from neutral atoms. Every run is a single point at a structure that r²SCAN relaxed in our DFT code, in a cell that a learned potential had quenched. A defect's structure is a minimum from a search about one site. It needn't be the lowest there, nor its charge the stable one. The cell has one defect for about 100 O, and a uniform background cancels any charge. Its O are matched to the perfect film's by the least movement, which also names any vacant site, and a distance from the defect is from the nearest of that site and its H. r²SCAN and LAK are meta-GGAs, and HSE06 is a screened hybrid. A shift is a core electron's binding energy, as XPS sees it, less its element's mean in the perfect cell. An initial-state shift has no hole, and is that of the depth of r²SCAN's 1s level, for the metals too. A shift with the hole comes from the cost in total energy of taking an electron from one atom's O 1s, In 3d, Ga 2p or Zn 2p shell and out of the cell, while the valence electrons relax, without spin, and the atoms and the other core electrons are held. That cost less the 1s level's depth is set against its mean over eight O, or two atoms of that metal, drawn at random from the perfect cell, and the difference is added to the initial-state shift. A defect's cell is aligned with the perfect one on the levels of the half of the atoms that lie furthest from the defect. The atoms described are any hydroxyl's O, the nearest metal to any H on metal and, where electrons are trapped, the nearby metal or pair of metals whose spheres gain most s electrons in r²SCAN. Beside an H, those must also match the metals that hold the electrons in our DFT code. If that leaves no O or no metal, the most changed one is added, which is that within 4 Å whose 1s level the defect moves most, up or down. In, Ga and Zn count as bonded to O within 2.65, 2.35 and 2.5 Å, and to H within 2.45, 2.2 and 2.25, and H to O within 1.3. Sites with no such form, which can be most of them, give no value. Two sites that lead to one form count once, and a quantity is over those that have it in all its methods.", "film's_making": "The film is modelled by 7 cubic, periodic and stoichiometric cells of 177 atoms, with no surface and no hydrogen of their own. A learned potential cooled each from a melt, at 30 K/ps from 1,900 to 700 K, at no pressure. Most compositions were cooled more slowly, but those like this one then tend to crystallise. 1 more of this film's cells was dropped for beginning to crystallise. r²SCAN relaxed the cells to zero pressure, though a cube keeps a shear stress of about 1 GPa, and aged them: it put a vacancy (neutral, and +2) or a proton at each O, or a hydride beside each metal atom, relaxed, undid that and relaxed again, and kept any form that was over 0.04 eV lower with no O–O or metal–metal bond. A wider search can still find lower ones. A sputtered or ALD film isn't made so, and its structure may differ.", "known_errors": "An initial-state shift can have the wrong sign beside a defect: in our first 450 or so defects, r²SCAN's hole added 0.4 to 1.0 eV at a hydroxyl, and took 0.3 to 1.0 eV from a metal with trapped electrons, 0.2 ± 0.1 from a hydride's metal and 0.1 ± 0.2 from an O beside a vacancy. Beside a charged defect that was alone, with no free carriers, the shifts would be roughly 0.2 eV higher for each positive charge and lower for each negative one, which can be 100% of them, and that isn't added. The few drawn atoms leave the zero of the shifts with a hole unsure by about 0.04 eV, or 8% of a shift of 0.5 eV. In five defects' cells, a cutoff of 600 eV or four k-points moved r²SCAN's shifts by at most 0.01 eV, or 2% of their mean size. Between gases, such shifts were within about 5% of those of PySCF with all electrons, though each metal had only two or three gases. No larger cell was tried, and no second code has repeated a film.", "lab_check": "Against hydroxyls' measured O 1s shifts in eight crystalline hydroxides and oxyhydroxides, r²SCAN's were 14% (0.16 eV) off on average, mostly too small, which passes our bar of 25%. LAK's and HSE06's were 12% off. In amorphous InGaZnO₄, ZnGa₂O₄ and ZnAl₂O₄, seven separations of O 1s from a metal's line, less the same in that metal's own oxide, were 92% (0.23 eV) off in r²SCAN, which misses that bar, though the sources themselves scatter by 0.1 to 0.3 eV. The shifts of metal–metal bonds in GaSe and InSe had the right sign and were 33% too small, but are too few for a test. No shift at a vacancy or a hydride was checked.", "summary_of": "XPS shifts", "density_g/cm³": 6.57, "cells": 7, "the Ga 2p shift of a metal with a share of the trapped electrons at charge −1 (with two electrons trapped on metals), with the hole, in eV": {"values": 7, "how_many_of_those_are_of_a_form_that": {"is shallow in r²SCAN, and may ionise in a larger cell": 5, "lies over another that a wider search found at its site": 5, "is of a sort that in HSE06 is almost never as stable as charge +1, except in Ga-rich films with no In": 7, "leaves a lasting rearrangement of the film": 3, "relaxes to another structure in HSE06": 1}, "mean": {"r²SCAN": -0.4, "LAK": -0.43, "HSE06": -0.41}, "standard_deviation": {"r²SCAN": 0.22, "LAK": 0.23, "HSE06": 0.24}, "least": {"r²SCAN": -0.67, "LAK": -0.73, "HSE06": -0.71}, "most": {"r²SCAN": 0.05, "LAK": 0.03, "HSE06": 0.07}}, "the Ga 2p shift of the nearest metal to an H on metal at charge +1, with the hole, in eV": {"values": 6, "how_many_of_those_are_of_a_form_that": {"lies over another that a wider search found at its site": 1, "relaxes to another structure in HSE06": 2}, "mean": {"r²SCAN": 0.18, "LAK": 0.19, "HSE06": 0.19}, "standard_deviation": {"r²SCAN": 0.28, "LAK": 0.29, "HSE06": 0.29}, "least": {"r²SCAN": -0.05, "LAK": -0.06, "HSE06": -0.04}, "most": {"r²SCAN": 0.7, "LAK": 0.71, "HSE06": 0.73}}, "the In 3d shift of a metal with a share of the trapped electrons at charge −1 (with two electrons trapped on metals), with the hole, in eV": {"values": 32, "how_many_of_those_are_of_a_form_that": {"is shallow in r²SCAN, and may ionise in a larger cell": 30, "is of a sort that in HSE06 is almost never as stable as charge +1, except in Ga-rich films with no In": 32, "lies over another that a wider search found at its site": 14, "leaves a lasting rearrangement of the film": 6, "relaxes to another structure in HSE06": 1}, "mean": {"r²SCAN": -0.33, "LAK": -0.37, "HSE06": -0.39}, "standard_deviation": {"r²SCAN": 0.24, "LAK": 0.25, "HSE06": 0.28}, "least": {"r²SCAN": -1.03, "LAK": -1.1, "HSE06": -1.24}, "most": {"r²SCAN": 0.08, "LAK": 0.07, "HSE06": 0.08}, "mean_by_the_atom's_neighbours,_or_for_a_hydroxyl's_H_by_its_O's": {"3 O (6 values)": {"r²SCAN": -0.35, "LAK": -0.38, "HSE06": -0.4}, "3 O and 1 H (4 values)": {"r²SCAN": -0.21, "LAK": -0.26, "HSE06": -0.23}, "4 O (20 values)": {"r²SCAN": -0.37, "LAK": -0.4, "HSE06": -0.43}}}, "the In 3d shift of the nearest metal to an H on metal at charge +1, with the hole, in eV": {"values": 15, "mean": {"r²SCAN": 0.35, "LAK": 0.35, "HSE06": 0.37}, "standard_deviation": {"r²SCAN": 0.17, "LAK": 0.17, "HSE06": 0.18}, "least": {"r²SCAN": 0.13, "LAK": 0.1, "HSE06": 0.14}, "most": {"r²SCAN": 0.64, "LAK": 0.66, "HSE06": 0.69}, "mean_by_the_atom's_neighbours,_or_for_a_hydroxyl's_H_by_its_O's": {"4 O and 1 H (10 values)": {"r²SCAN": 0.3, "LAK": 0.3, "HSE06": 0.32}, "5 O and 1 H (3 values)": {"r²SCAN": 0.39, "LAK": 0.4, "HSE06": 0.38}}}, "the In 3d shift of the nearest metal to an H on metal at charge −1 (with two electrons trapped on metals), with the hole, in eV": {"values": 18, "how_many_of_those_are_of_a_form_that": {"is shallow in r²SCAN, and may ionise in a larger cell": 17, "lies over another that a wider search found at its site": 9, "is of a sort that in HSE06 is almost never as stable as charge +1, except in Ga-rich films with no In": 18, "leaves a lasting rearrangement of the film": 4, "relaxes to another structure in HSE06": 1}, "mean": {"r²SCAN": 0.02, "LAK": 0.01, "HSE06": 0.0}, "standard_deviation": {"r²SCAN": 0.24, "LAK": 0.24, "HSE06": 0.25}, "least": {"r²SCAN": -0.38, "LAK": -0.4, "HSE06": -0.42}, "most": {"r²SCAN": 0.41, "LAK": 0.38, "HSE06": 0.43}, "mean_by_the_atom's_neighbours,_or_for_a_hydroxyl's_H_by_its_O's": {"4 O and 1 H (12 values)": {"r²SCAN": 0.08, "LAK": 0.07, "HSE06": 0.07}, "5 O and 1 H (6 values)": {"r²SCAN": -0.09, "LAK": -0.1, "HSE06": -0.12}}}, "the O 1s shift of the most changed O within 4 Å at charge +1, with the hole, in eV": {"values": 21, "how_many_of_those_are_of_a_form_that": {"lies over another that a wider search found at its site": 1, "relaxes to another structure in HSE06": 2}, "mean": {"r²SCAN": 0.25, "LAK": 0.25, "HSE06": 0.26}, "standard_deviation": {"r²SCAN": 0.34, "LAK": 0.35, "HSE06": 0.35}, "least": {"r²SCAN": -0.46, "LAK": -0.46, "HSE06": -0.49}, "most": {"r²SCAN": 0.87, "LAK": 0.88, "HSE06": 0.89}, "mean_by_the_atom's_neighbours,_or_for_a_hydroxyl's_H_by_its_O's": {"In3 (7 values)": {"r²SCAN": -0.01, "LAK": 0.01, "HSE06": 0.0}, "In4 (4 values)": {"r²SCAN": 0.2, "LAK": 0.19, "HSE06": 0.21}}}, "the O 1s shift of the most changed O within 4 Å at charge −1 (with two electrons trapped on metals), with the hole, in eV": {"values": 23, "how_many_of_those_are_of_a_form_that": {"is shallow in r²SCAN, and may ionise in a larger cell": 21, "lies over another that a wider search found at its site": 12, "is of a sort that in HSE06 is almost never as stable as charge +1, except in Ga-rich films with no In": 23, "leaves a lasting rearrangement of the film": 6, "relaxes to another structure in HSE06": 1}, "mean": {"r²SCAN": -0.13, "LAK": -0.15, "HSE06": -0.16}, "standard_deviation": {"r²SCAN": 0.35, "LAK": 0.36, "HSE06": 0.37}, "least": {"r²SCAN": -0.74, "LAK": -0.8, "HSE06": -0.8}, "most": {"r²SCAN": 0.56, "LAK": 0.54, "HSE06": 0.6}, "mean_by_the_atom's_neighbours,_or_for_a_hydroxyl's_H_by_its_O's": {"In2Ga (4 values)": {"r²SCAN": 0.01, "LAK": -0.02, "HSE06": -0.02}, "In2Zn (4 values)": {"r²SCAN": -0.51, "LAK": -0.54, "HSE06": -0.57}, "In3 (4 values)": {"r²SCAN": -0.24, "LAK": -0.25, "HSE06": -0.25}, "In3Zn (3 values)": {"r²SCAN": -0.11, "LAK": -0.15, "HSE06": -0.14}, "In4 (3 values)": {"r²SCAN": -0.25, "LAK": -0.27, "HSE06": -0.28}}}, "the change from the perfect film in the mean initial-state shift of the O within 4 Å of the defect at charge +1, in eV": {"values": 21, "how_many_of_those_are_of_a_form_that": {"lies over another that a wider search found at its site": 1, "relaxes to another structure in HSE06": 2}, "mean": {"r²SCAN": 0.11}, "standard_deviation": {"r²SCAN": 0.07}, "least": {"r²SCAN": -0.05}, "most": {"r²SCAN": 0.19}}, "the change from the perfect film in the mean initial-state shift of the O within 4 Å of the defect at charge −1 (with two electrons trapped on metals), in eV": {"values": 23, "how_many_of_those_are_of_a_form_that": {"is shallow in r²SCAN, and may ionise in a larger cell": 21, "lies over another that a wider search found at its site": 12, "is of a sort that in HSE06 is almost never as stable as charge +1, except in Ga-rich films with no In": 23, "leaves a lasting rearrangement of the film": 6, "relaxes to another structure in HSE06": 1}, "mean": {"r²SCAN": -0.03}, "standard_deviation": {"r²SCAN": 0.1}, "least": {"r²SCAN": -0.16}, "most": {"r²SCAN": 0.21}}, "the change from the perfect film in the number of the cell's O with an initial-state shift of over +0.8 eV at charge +1": {"values": 21, "how_many_of_those_are_of_a_form_that": {"lies over another that a wider search found at its site": 1, "relaxes to another structure in HSE06": 2}, "mean": {"r²SCAN": 0.0}, "standard_deviation": {"r²SCAN": 0.63}, "least": {"r²SCAN": -1.0}, "most": {"r²SCAN": 2.0}}, "the change from the perfect film in the number of the cell's O with an initial-state shift of over +0.8 eV at charge −1 (with two electrons trapped on metals)": {"values": 23, "how_many_of_those_are_of_a_form_that": {"is shallow in r²SCAN, and may ionise in a larger cell": 21, "lies over another that a wider search found at its site": 12, "is of a sort that in HSE06 is almost never as stable as charge +1, except in Ga-rich films with no In": 23, "leaves a lasting rearrangement of the film": 6, "relaxes to another structure in HSE06": 1}, "mean": {"r²SCAN": -0.26}, "standard_deviation": {"r²SCAN": 0.54}, "least": {"r²SCAN": -1.0}, "most": {"r²SCAN": 1.0}}}